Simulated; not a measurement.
{"formula": "Bi2GeSe4", "space_group": "R3m", "property": "lattice thermal conductivity", "of": {"temperature_K": 600}, "method": {"name": "the phonons' Boltzmann equation with three-phonon, four-phonon and isotope scattering, and wave-like tunnelling between branches, on forces from r²SCAN+rVV10", "program": "The DFT code, phono3py 4.13 and FourPhonon 1.3, with our own scripts for the force constants", "known_error": "Our test against measurement left out runs that failed such a check."}, "notes": ["The crystal is taken as perfectly ordered, and any mixing of its elements on one kind of site, as in a solid solution, would usually lower the conductivity, and greatly if their masses differ widely.", "An element's sites are numbered in the order in which the structure lists them.", "Wavevectors q are in the reciprocal axes of the conventional cell.", "The vibrations are calculated without spin–orbit coupling, which can shift them with such heavy atoms.", "The remaining notes are on the crystal's structure and ground state.", "Without spin–orbit coupling, the gap in r²SCAN+rVV10 of a compound of Pb, Bi or Po can be far wider than the real one, as it is in PbTe and Bi₂Te₃.", "With spin–orbit coupling a gap in r²SCAN+rVV10 is usually too narrow, so it needn't be nearer the real one than the gap without."], "caution": "Some of these results are doubtful; see the notes after them.", "structure": {"cell": {"a": 4.068, "c": 39.996}, "sites": [["Bi", "3a", 0, 0, 0], ["Bi", "3a", 0, 0, 0.4317], ["Ge", "3a", 0, 0, 0.5709], ["Se", "3a", 0, 0, 0.1378], ["Se", "3a", 0, 0, 0.2927], ["Se", "3a", 0, 0, 0.7147], ["Se", "3a", 0, 0, 0.8736]], "relaxed_in": "r²SCAN+rVV10", "starting_structure": "a calculated one, made by putting other elements into a structure from the Materials Project or the Crystallography Open Database and relaxing it with the learned potential PET-OMat"}, "values": {"conductivity_W_per_m_K": null}, "ground_state": {"method": "r²SCAN+rVV10", "program": "dft", "energy_above_hull_meV_per_atom": 47, "magnetic_order": "none"}, "notes_on_the_results": {"notes": ["The conductivity isn't settled, since much of the heat would pass by tunnelling between modes, which this method overestimates in a crystal of weakly bound layers, chains or molecules.", "The solution itself came to 0.87 W/(m K), as a mean over directions. That and the figures below may be far off, and count as no values. The force constants were fitted to the forces in 178 randomly displaced supercells, with Born charges found by perturbation theory with r²SCAN.", "By direction, the solution came to 1.16 W/(m K) in the plane of a and b, and 0.29 along c. The lowest isn't settled, since much of it is tunnelling between modes, which this method overestimates across weakly bound layers or chains.", "The heat capacity is 1.51 MJ/(m³ K). In displacements as large as classical thermal motion's, the cubic forces are 28% of the harmonic ones. The strongest bonds set that figure, which says little of a loosely held atom. Over all the modes, most of which carry little heat, the phonons' widths are on average 6.7% of their frequencies. Four-phonon collisions make 13% of the scattering of those that carry the heat.", "Half of the heat is carried by phonons below 36 cm⁻¹, and nine tenths below 83, in a spectrum that reaches 201. Half is carried by free paths of over 5.4 nm, in modes that hold 2.6% of the heat capacity. Half is carried by phonons that are faster than 1.3 km/s, and half by those that live longer than 4.5 ps. These medians follow whichever modes still carry the heat, so more scattering can raise them.", "By frequency, in steps of 20 cm⁻¹ from zero, the shares of the heat are 20, 33, 19, 17, 4 and 2%, with 5% above 120. By branch, counted from the lowest at each wavevector, the first 6 carry 20, 19, 23, 5, 6 and 6%, and the other 15 together 22%.", "These are the 8 modes with the largest shares of the heat on this mesh of 1,521 wavevectors, each with its number of equivalent wavevectors, its frequency, speed and lifetime, and their joint share: branch 3 at q = (0, 1/13, 1/3), ×6, 23 cm⁻¹, 2.8 km/s, 20 ps, 3.7%; branch 3 at q = (1/13, 0, 0), ×6, 24 cm⁻¹, 2.9 km/s, 14 ps, 3.3%; branch 2 at q = (1/13, 0, 1/3), ×6, 12 cm⁻¹, 1.6 km/s, 32 ps, 2.0%; branch 1 at q = (1/13, 0, 0), ×6, 12 cm⁻¹, 2.0 km/s, 16 ps, 1.9%; branch 2 at q = (1/13, 0, 0), ×6, 13 cm⁻¹, 1.8 km/s, 21 ps, 1.8%; branch 3 at q = (1/13, 0, 1/3), ×6, 25 cm⁻¹, 2.5 km/s, 10 ps, 1.6%; branch 3 at q = (0, 1/13, 2/3), ×6, 25 cm⁻¹, 2.3 km/s, 16 ps, 1.6%; branch 1 at q = (1/13, 0, 1/3), ×6, 11 cm⁻¹, 1.7 km/s, 22 ps, 1.6%. The modes nearest Γ also stand for the longer waves that the mesh misses, so their shares, and those of the lowest frequencies, depend on the mesh.", "It would be 13% higher without four-phonon scattering, the same with one isotope of each element, and 3% lower by relaxation times, which treat every collision as resisting the flow. Tunnelling between modes gives 20% of it, or 0.17 W/(m K), which is left out of the shares of the heat above. Our own correction for the longest sound waves, which phono3py's mesh samples poorly, gives 6% of the conductivity. In grains of 100 nm, whose walls scatter every phonon, it is 0.78 W/(m K), or 90% as much. Of the heat in those grains, tunnelling aside, half is carried below 41 cm⁻¹ and nine tenths below 87, and the lowest three branches carry 56%. Tunnelling isn't calculated again for the mean values without four-phonon scattering, with one isotope of each element and in grains, but is held at 0.17 W/(m K).", "By the fitted force constants, the lowest optical mode at Γ is 35 cm⁻¹, moving the atoms mostly perpendicular to c, with 35% of its kinetic energy on Se (30% on Se4), 35% on Ge and 30% on Bi (30% on Bi2); and the lowest mode of the waves that double the cell, at q = (0, 0, 3/2), is 15 cm⁻¹, moving the atoms mostly perpendicular to c, with 66% of its kinetic energy on Bi (33% on Bi2 and 33% on Bi1) and 31% on Se (10% on Se2). Under 40 cm⁻¹ the fit can be off by tens of cm⁻¹, and can hide a weak instability.", "At 600 K its phonons are strongly damped. Heat then also shifts their frequencies, which is left out, and can change the value by a third or more.", "A separate calculation of its harmonic spectrum, by frozen waves, found no imaginary mode at its own wavevectors.", "The remaining notes are on the crystal's structure and ground state.", "Another structure of this formula, one built by analogy with a form of PbBi₂Se₄, in space group R-3m, lies 20 meV per atom below the crystal."]}, "run_times": {"this_property": ["Drawing of randomly displaced supercells: 1 s on 4 vCPUs (AMD EPYC).", "r²SCAN+rVV10 single point, 182 runs: from 13 s (21 atoms, 32 k-points) to 76 s (35 atoms, 54 k-points) on 16 vCPUs (AMD EPYC), summing to 83 min.", "r²SCAN DFPT permittivity and Born charges with their ground state (7 atoms, 256 k-points, 2,312-point k-mesh for the density and further k-points of its own for the field's response): 3.1 min on 16 vCPUs (AMD EPYC).", "phono3py and FourPhonon, phonon Boltzmann transport with three-phonon scattering and randomly sampled four-phonon processes, after a fit of force constants to given forces (7 atoms, 1,521 three-phonon q-points): 5.1 min on 16 vCPUs (AMD EPYC).", "Together these used 24 vCPU-hours."]}}